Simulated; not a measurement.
{"material": "amorphous SiO₂/largely crystalline HfO₂ with an oxide layer of 75% Zr and 25% Ce", "family": "dipole layers between amorphous silica and largely crystalline hafnia", "design": {"dopant": "Ce", "codopant": "Zr", "share": 75}, "added_cations_1e14_per_cm2": {"Ce": 1.81, "Zr": 5.44}, "method": "Learned potentials made this structure. NEP89 quenched the two films, and PET-MAD relaxed them, and then, with every mass set to 25 u, melted the middle of the stack at 5000 K, held it at 3200 K for 4.5 ps, cooled it to 1400 K in 9 ps and then to 100 K, and relaxed it. r²SCAN at 500 eV (PAW, Γ point, dipole correction) then relaxed it for up to 12 steps, towards 0.12 eV/Å. Atoms tagged 0 stayed where the potentials put them, and those tagged 2 moved as one body. The undoped stacks' and crystalline oxides' values were calculated beforehand in the DFT code, with the same PAW files. A threshold shift is the vacuum step of a blank, which is the same stack with a layer of HfO₂, less this stack's.", "check_against_measurements": "This method missed its check: for six elements, differences between mean shifts were 0.32 V off, where 0.25 was allowed and predicting no change gives 0.44. That supports a large change's direction, and not its size. The other quantities are unchecked. No measured shift was compared for Ce. No measured shift was compared for Zr.", "limits": "There is no silicon channel, gate metal or fixed charge, and the layer was put at the interface by hand. The potentials have no explicit long-range electrostatics. PET-MAD's energies favour large dipoles more than r²SCAN's do, so it probably exaggerates differences between layers. The slab's free faces can set its gap. The melt's height is fixed by an assumed volume for each oxide, which the added thickness mostly repeats.", "note": "This is one small glass. Its step scatters from glass to glass by 0.6 to 1.2 V, depending on the layer, so only the mean of many is a prediction. A state's shares are as the DFT code divides it among the atoms, and another division would give other shares.", "zero_of_the_shifts": "The blank only adds HfO₂ to HfO₂, which should shift nothing, yet its vacuum step lies 0.26 ± 0.05 V from that of the stack with no layer, for an unknown cause. So the zero of these shifts is unsure by about that much, and those from the blank were mostly more negative than the measured ones.", "threshold_shift_of_all_cells_V": {"mean": -0.289, "standard_error": 0.06, "cells": 124, "mean_from_the_stack_with_no_layer": -0.02}, "r2SCAN": {"vacuum_step_hafnia_less_silica_eV": -0.868, "slab_gap_eV": 1.077, "highest_filled_state_shares": {"O": 0.96, "Si": 0.0, "Hf": 0.04, "Zr": 0.0, "Ce": 0.0}, "lowest_empty_state_shares": {"O": 0.03, "Si": 0.0, "Hf": 0.0, "Zr": 0.0, "Ce": 0.96}, "threshold_shift_V": -0.277, "largest_force_left_eV_per_angstrom": 0.073, "dopants": {"Ce": {"effective_coordination_number": 3.65, "oxygen_bond_angstrom": 2.141, "share_of_its_oxygens_on_Si": 0.12, "share_of_its_oxygens_on_Hf": 0.75}, "Zr": {"effective_coordination_number": 5.09, "oxygen_bond_angstrom": 2.064, "share_of_its_oxygens_on_Si": 0.46, "share_of_its_oxygens_on_Hf": 0.5}}, "Si_O_Si_bridges": 40, "oxygens_on_one_Si": 16, "O_O_bonds": 0}, "structure_from_the_learned_potentials": {"cell_angstrom": [10.5, 10.5, 29.0], "elements": "O O O O O O O O O Si O O Si Si O Si Si Si O O O O O O O Si O O O O O Si O O O O O O O O O O Si Si Si O Si O O O Si O O O Si Si O O Si Si Si O Si O Si Si O O Si O Si Si O Hf O O Hf Hf Hf O O Hf Hf O O O O Hf O O O O Hf Hf Hf Hf Hf O O O O Hf Hf O O O Hf O Hf O O O Hf Hf O O Hf O O Hf O Hf O O O Hf Hf O O O O O O Hf O O O O O O O O O O O Zr O O O O Zr O O O Zr O O O O Zr O O Zr Ce Zr O Ce O", "tags": "011011101101010001010010001001110010000111001101111111010001000001001111211122121221111211221111112221122222122211212222221212211111221222121111111111111111111111111111", "positions_angstrom": [[2.528, 2.356, 7.698], [5.379, 10.172, 14.087], [9.177, 0.916, 10.086], [9.384, 2.866, 5.425], [3.68, 4.521, 13.495], [3.987, 2.088, 10.26], [6.784, 2.597, 18.586], [5.701, 1.542, 8.083], [5.956, 2.222, 16.029], [2.365, 8.738, 9.353], [9.777, 0.232, 5.695], [1.269, 9.979, 9.254], [1.121, 2.605, 8.472], [10.12, 9.467, 15.015], [4.651, 5.591, 5.155], [5.046, 5.304, 8.31], [5.757, 1.38, 6.47], [10.108, 10.078, 9.612], [10.267, 6.33, 7.511], [9.136, 3.529, 17.069], [6.161, 8.542, 7.813], [0.676, 4.146, 8.315], [8.752, 8.702, 18.984], [8.3, 8.687, 6.143], [2.06, 7.514, 8.296], [2.782, 2.344, 6.079], [0.086, 3.956, 12.081], [6.246, 7.569, 5.37], [6.214, 5.723, 7.278], [10.076, 9.122, 10.915], [3.903, 9.155, 9.008], [9.55, 5.071, 11.491], [2.756, 3.814, 5.391], [6.211, 10.37, 5.996], [8.225, 5.192, 12.506], [10.495, 1.789, 7.63], [9.468, 9.701, 8.149], [2.093, 6.323, 5.986], [4.251, 1.66, 5.857], [2.386, 8.11, 10.864], [1.369, 2.297, 10.005], [7.779, 0.793, 12.388], [6.706, 8.83, 6.316], [8.045, 3.649, 6.012], [0.731, 2.766, 12.988], [5.764, 5.102, 11.613], [3.29, 5.213, 5.974], [7.99, 3.188, 11.211], [10.23, 6.484, 11.797], [4.848, 6.634, 9.262], [2.858, 8.658, 16.568], [5.498, 3.94, 9.12], [6.447, 1.503, 10.342], [6.314, 3.243, 13.27], [1.117, 7.121, 7.025], [6.981, 4.17, 12.144], [1.428, 1.684, 5.43], [7.371, 4.934, 5.183], [9.78, 4.975, 8.277], [2.664, 2.808, 10.86], [6.162, 5.963, 5.672], [6.855, 2.518, 6.035], [9.676, 9.382, 6.578], [8.59, 4.231, 7.451], [10.389, 1.69, 5.999], [5.276, 8.269, 9.184], [3.717, 4.89, 7.504], [0.492, 8.458, 6.333], [7.937, 1.567, 10.944], [9.326, 5.108, 9.852], [5.372, 2.33, 9.441], [8.771, 0.996, 13.707], [3.597, 9.159, 23.845], [5.145, 6.69, 15.835], [3.594, 5.484, 20.088], [2.181, 6.501, 13.059], [1.848, 2.758, 23.414], [1.848, 8.007, 23.412], [1.98, 7.062, 19.703], [7.1, 6.718, 23.781], [7.052, 7.426, 16.121], [3.597, 5.343, 22.314], [5.348, 8.007, 23.413], [2.166, 2.316, 12.327], [0.48, 3.006, 19.64], [6.313, 5.061, 15.416], [6.301, 8.125, 18.773], [0.101, 0.094, 22.314], [1.743, 5.728, 18.181], [0.277, 0.395, 15.398], [0.096, 3.909, 23.838], [5.347, 9.474, 22.025], [1.852, 1.617, 19.708], [5.369, 1.843, 19.631], [5.401, 6.569, 19.672], [7.768, 8.947, 17.291], [9.026, 6.872, 19.761], [4.567, 0.776, 17.974], [0.099, 6.72, 23.781], [3.599, 1.469, 23.787], [1.848, 4.223, 22.023], [7.85, 1.864, 16.972], [4.839, 9.56, 19.033], [8.85, 9.478, 22.021], [1.85, 1.496, 21.833], [8.851, 6.748, 21.827], [8.848, 2.756, 23.407], [0.099, 9.161, 23.839], [0.098, 4.329, 18.304], [7.095, 3.907, 23.834], [5.345, 1.495, 21.827], [7.099, 1.468, 23.778], [0.066, 9.726, 18.513], [4.831, 0.445, 15.955], [5.348, 6.746, 21.829], [1.863, 8.567, 17.865], [5.346, 2.757, 23.408], [8.847, 4.226, 22.02], [8.854, 1.498, 21.825], [0.097, 5.342, 22.312], [1.85, 6.745, 21.829], [7.098, 0.091, 22.312], [0.37, 0.224, 20.173], [3.598, 3.91, 23.84], [7.197, 5.799, 20.166], [7.097, 5.343, 22.312], [3.598, 0.092, 22.318], [0.067, 5.679, 15.298], [6.335, 0.097, 19.917], [5.193, 7.269, 13.794], [3.796, 8.007, 19.798], [4.955, 5.836, 17.842], [1.851, 9.471, 22.021], [8.849, 8.009, 23.409], [3.572, 2.891, 19.283], [3.598, 6.718, 23.784], [0.098, 1.468, 23.784], [5.346, 4.224, 22.018], [3.585, 2.0, 15.309], [7.098, 9.159, 23.838], [0.327, 8.084, 19.863], [9.179, 5.984, 17.943], [0.07, 5.558, 20.144], [2.803, 10.125, 15.846], [5.896, 8.584, 10.671], [1.708, 1.634, 16.022], [8.348, 1.885, 14.945], [4.487, 8.719, 16.971], [6.709, 10.441, 16.66], [3.572, 0.303, 20.226], [3.871, 5.718, 11.977], [1.146, 3.252, 14.492], [9.637, 8.647, 16.344], [10.154, 1.545, 13.008], [2.031, 5.432, 14.736], [1.684, 3.414, 17.202], [8.766, 9.883, 14.139], [3.703, 4.836, 15.952], [0.557, 8.632, 14.02], [5.065, 3.518, 14.802], [2.926, 4.417, 10.822], [8.999, 0.361, 17.695], [3.34, 4.514, 18.062], [8.596, 5.54, 15.868], [0.791, 8.004, 12.139], [2.906, 7.254, 15.714], [6.257, 8.908, 12.856], [1.416, 0.803, 17.902]]}, "structure_after_r2SCAN": {"cell_angstrom": [10.5, 10.5, 29.0], "elements": "O O O O O O O O O Si O O Si Si O Si Si Si O O O O O O O Si O O O O O Si O O O O O O O O O O Si Si Si O Si O O O Si O O O Si Si O O Si Si Si O Si O Si Si O O Si O Si Si O Hf O O Hf Hf Hf O O Hf Hf O O O O Hf O O O O Hf Hf Hf Hf Hf O O O O Hf Hf O O O Hf O Hf O O O Hf Hf O O Hf O O Hf O Hf O O O Hf Hf O O O O O O Hf O O O O O O O O O O O Zr O O O O Zr O O O Zr O O O O Zr O O Zr Ce Zr O Ce O", "tags": "011011101101010001010010001001110010000111001101111111010001000001001111211122121221111211221111112221122222122211212222221212211111221222121111111111111111111111111111", "positions_angstrom": [[2.528, 2.356, 7.698], [5.752, 10.271, 13.851], [9.315, 0.998, 9.972], [9.384, 2.866, 5.425], [3.955, 4.674, 13.282], [4.096, 2.057, 10.23], [7.181, 2.853, 18.318], [5.701, 1.542, 8.083], [6.32, 2.427, 15.796], [2.41, 8.818, 9.228], [9.777, 0.232, 5.695], [1.329, 10.052, 9.095], [1.121, 2.605, 8.472], [10.544, 9.705, 14.854], [4.651, 5.591, 5.155], [5.046, 5.304, 8.31], [5.757, 1.38, 6.47], [10.199, 10.135, 9.546], [10.267, 6.33, 7.511], [9.53, 3.746, 16.788], [6.161, 8.542, 7.813], [0.676, 4.146, 8.315], [9.166, 8.92, 18.737], [8.3, 8.687, 6.143], [2.06, 7.514, 8.296], [2.782, 2.344, 6.079], [0.343, 4.135, 11.956], [6.246, 7.569, 5.37], [6.214, 5.723, 7.278], [10.218, 9.215, 10.869], [3.938, 9.2, 8.839], [9.748, 5.222, 11.453], [2.756, 3.814, 5.391], [6.211, 10.37, 5.996], [8.436, 5.207, 12.478], [10.495, 1.789, 7.63], [9.468, 9.701, 8.149], [2.093, 6.323, 5.986], [4.251, 1.66, 5.857], [2.525, 8.268, 10.748], [1.456, 2.324, 9.996], [8.019, 0.88, 12.271], [6.706, 8.83, 6.316], [8.045, 3.649, 6.012], [0.958, 2.928, 12.864], [6.028, 5.25, 11.423], [3.29, 5.213, 5.974], [8.184, 3.284, 11.021], [10.316, 6.662, 11.837], [4.82, 6.643, 9.264], [3.28, 8.863, 16.256], [5.553, 3.954, 9.094], [6.59, 1.568, 10.3], [6.507, 3.286, 13.019], [1.117, 7.121, 7.025], [7.19, 4.262, 11.96], [1.428, 1.684, 5.43], [7.371, 4.934, 5.183], [9.78, 4.975, 8.277], [2.804, 2.861, 10.759], [6.162, 5.963, 5.672], [6.855, 2.518, 6.035], [9.676, 9.382, 6.578], [8.59, 4.231, 7.451], [10.389, 1.69, 5.999], [5.261, 8.286, 9.134], [3.717, 4.89, 7.504], [0.492, 8.458, 6.333], [8.102, 1.666, 10.833], [9.407, 5.262, 9.843], [5.465, 2.348, 9.428], [9.067, 1.132, 13.529], [4.08, 9.394, 23.539], [5.563, 6.89, 15.624], [4.061, 5.7, 19.786], [2.448, 6.623, 12.832], [2.331, 2.994, 23.109], [2.332, 8.243, 23.106], [2.427, 7.299, 19.403], [7.583, 6.954, 23.475], [7.505, 7.62, 15.816], [4.08, 5.579, 22.008], [5.832, 8.242, 23.107], [2.392, 2.438, 12.257], [0.94, 3.252, 19.313], [6.726, 5.237, 15.162], [6.719, 8.336, 18.434], [0.585, 0.329, 22.008], [2.21, 5.967, 17.872], [0.656, 0.66, 15.154], [0.579, 4.144, 23.532], [5.83, 9.709, 21.719], [2.286, 1.837, 19.42], [5.79, 2.05, 19.361], [5.866, 6.794, 19.385], [8.177, 9.157, 17.043], [9.488, 7.089, 19.466], [4.947, 0.983, 17.666], [0.582, 6.955, 23.475], [4.083, 1.704, 23.481], [2.332, 4.458, 21.717], [8.227, 2.057, 16.745], [5.254, 9.778, 18.714], [9.334, 9.713, 21.715], [2.334, 1.732, 21.527], [9.335, 6.984, 21.521], [9.331, 2.992, 23.102], [0.582, 9.396, 23.533], [0.553, 4.576, 17.991], [7.579, 4.143, 23.528], [5.828, 1.73, 21.521], [7.583, 1.703, 23.472], [0.486, 9.943, 18.23], [5.235, 0.646, 15.683], [5.831, 6.981, 21.523], [2.329, 8.79, 17.579], [5.83, 2.993, 23.102], [9.331, 4.461, 21.714], [9.337, 1.733, 21.519], [0.581, 5.578, 22.007], [2.334, 6.98, 21.523], [7.582, 0.326, 22.006], [0.827, 0.451, 19.884], [4.082, 4.146, 23.534], [7.663, 6.042, 19.864], [7.58, 5.578, 22.006], [4.082, 0.328, 22.012], [0.465, 5.872, 15.124], [6.764, 0.305, 19.554], [5.578, 7.41, 13.577], [4.251, 8.221, 19.509], [5.432, 6.027, 17.571], [2.334, 9.707, 21.715], [9.333, 8.245, 23.103], [4.007, 3.096, 18.995], [4.081, 6.953, 23.478], [0.582, 1.704, 23.478], [5.829, 4.459, 21.712], [3.969, 2.192, 15.018], [7.582, 9.394, 23.532], [0.772, 8.312, 19.549], [9.586, 6.196, 17.641], [0.555, 5.798, 19.822], [3.208, 10.326, 15.536], [5.913, 8.614, 10.583], [2.113, 1.859, 15.771], [8.666, 2.082, 14.722], [4.918, 8.915, 16.637], [7.117, 10.642, 16.384], [4.04, 0.537, 19.923], [4.085, 5.804, 11.711], [1.389, 3.426, 14.347], [10.121, 8.912, 16.207], [10.398, 1.704, 12.776], [2.397, 5.617, 14.568], [2.13, 3.665, 16.903], [9.159, 10.038, 13.998], [4.13, 5.061, 15.722], [1.003, 8.846, 13.906], [5.384, 3.701, 14.593], [3.108, 4.459, 10.631], [9.387, 0.594, 17.466], [3.792, 4.734, 17.825], [8.934, 5.645, 15.618], [1.019, 8.122, 12.065], [3.326, 7.447, 15.426], [6.6, 8.983, 12.658], [1.839, 1.013, 17.622]]}, "run_times": ["melt and quench of 2 cells with the learned potential PET-MAD, 64 runs (168 atoms): 2,177 to 7,781 s each on 4 vCPUs (AMD EPYC, Intel Xeon).", "r²SCAN relaxation, 128 runs (168 atoms): 385 to 3,536 s each on 16 vCPUs (AMD EPYC, Intel Xeon).", "HSE06 single point, 4 runs (168 atoms): 550 to 2,776 s each on 16 vCPUs (AMD EPYC, Intel Xeon)."]}